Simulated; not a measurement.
{"formula": "CsMgSbTe3", "space_group": "Cmc2_1", "property": "effective masses", "method": {"name": "r²SCAN+rVV10 without spin–orbit coupling or phonons, as the bare bands' conductivity masses, averaged over each edge's carriers at 300 K", "program": "The DFT code and BoltzTraP2 26.3.1", "known_error": "In our tests against HSE06 with spin–orbit coupling, r²SCAN's mean masses were 8% off for the electrons of 12 semiconductors and 13% off for the holes of nine, which were mostly too light."}, "notes": ["A carrier's mass is the harmonic mean over directions.", "The distance to the next band is the least at one k-point, among the states within 0.1 eV of the edge.", "Spin–orbit coupling on its heavy atoms can change the masses markedly.", "Values are capped at 50 mₑ. A heavier mass is only rough, and the interpolation's noise can make it far too light.", "Coordinates of k are in the reciprocal axes of the conventional cell.", "The remaining notes are on the crystal's structure and ground state.", "Without spin–orbit coupling, a narrow gap in r²SCAN+rVV10 of a compound of Sb, Te, Hg or Tl can be too wide as well as too narrow."], "values": {"electron_mass_mₑ": 0.2, "electron_masses_by_direction_mₑ": {"along c": 0.07, "along a": 1.7, "along b": "over 50"}, "electron_density_of_states_mass_mₑ": 1.3, "effective_density_of_conduction_states_at_300_K_per_cm3": 3.8e+19, "conduction_bottom_at": "near k = (0, 0.5, 0)", "distance_to_the_next_conduction_band_eV": 0.58, "hole_mass_mₑ": 0.47, "hole_masses_by_direction_mₑ": {"along a": 0.29, "along c": 0.55, "along b": 0.84}, "hole_density_of_states_mass_mₑ": 0.73, "effective_density_of_valence_states_at_300_K_per_cm3": 1.6e+19, "valence_top_at": "near k = (0.24, 0.01, 0)", "distance_to_the_next_valence_band_eV": 0.19}, "structure": {"cell": {"a": 4.511, "b": 16.737, "c": 11.807}, "sites": [["Cs", "4a", 0, 0.2438, 0], ["Mg", "4a", 0, 0.0414, 0.4933], ["Sb", "4a", 0, 0.4936, 0.7386], ["Te", "4a", 0, 0.1201, 0.6997], ["Te", "4a", 0, 0.1285, 0.2943], ["Te", "4a", 0, 0.441, 0.5039]], "relaxed_in": "r²SCAN+rVV10", "starting_structure": "a calculated one, made by putting other elements into a structure from the Materials Project or the Crystallography Open Database and relaxing it with the learned potential PET-OMat"}, "ground_state": {"method": "r²SCAN+rVV10", "program": "dft", "energy_above_hull_meV_per_atom": 18, "magnetic_order": "none"}, "notes_on_the_results": {"notes": ["Electrons, whose edge lies at a point near k = (0, 0.5, 0): 0.070 mₑ along c, 1.69 along a and 95 along b, with a harmonic mean of 0.20. Their density-of-states mass, with all bands and valleys, is 1.31 mₑ. At the edge's own wavevector, the next band lies 0.84 eV higher. Among the states within 0.1 eV of the edge, that vertical distance falls to about 0.58 eV."]}, "run_times": {"this_property": ["r²SCAN+rVV10 single point with band energies, 6 runs (12 atoms, 81 k-points): from 15 s (bands at 28 k-points) to 61 s (bands at 247 k-points) on 16 vCPUs, summing to 3.3 min.", "r²SCAN+rVV10 single point with band energies (12 atoms, 81 k-points, bands at 2 k-points): 33 s on 4 vCPUs (Intel Xeon).", "BoltzTraP2, band interpolation and Boltzmann transport (12 atoms, 3 bands, 649 irreducible k-points): 11 s on 4 vCPUs (Intel Xeon).", "Together these used 55 vCPU-minutes."]}}